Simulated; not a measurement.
{"material": "amorphous SiO₂/largely crystalline HfO₂ with an oxide layer of 75% C and 25% Al", "family": "dipole layers between amorphous silica and largely crystalline hafnia", "design": {"dopant": "C", "codopant": "Al", "share": 25}, "added_cations_1e14_per_cm2": {"Al": 1.81, "C": 5.44}, "method": "Learned potentials made this structure. NEP89 quenched the two films, and PET-MAD relaxed them, and then, with every mass set to 25 u, melted the middle of the stack at 5000 K, held it at 3200 K for 4.5 ps, cooled it to 1400 K in 9 ps and then to 100 K, and relaxed it. r²SCAN at 500 eV (PAW, Γ point, dipole correction) then relaxed it for up to 12 steps, towards 0.12 eV/Å. Atoms tagged 0 stayed where the potentials put them, and those tagged 2 moved as one body. The undoped stacks' and crystalline oxides' values were calculated beforehand in the DFT code, with the same PAW files. A threshold shift is the vacuum step of a blank, which is the same stack with a layer of HfO₂, less this stack's. In trials with C alone, no chain of bonds joined the silica to the hafnia in 12 of 16 cells. The shift of such a cell is that of two separate faces with the oxide between them, and not of a bonded gate stack. About half of the carbon was free CO₂.", "check_against_measurements": "This method missed its check: for six elements, differences between mean shifts were 0.32 V off, where 0.25 was allowed and predicting no change gives 0.44. That supports a large change's direction, and not its size. The other quantities are unchecked. Measured with Al alone, in other stacks: +40 mV for each 10¹⁴/cm² (Suarez-Segovia et al., IEEE Electron Device Letters), and +0.12 V for 0.56 nm of its oxide (Zheng et al., IEEE Transactions on Electron Devices, 2022). No measured shift was compared for C.", "limits": "There is no silicon channel, gate metal or fixed charge, and the layer was put at the interface by hand. The potentials have no explicit long-range electrostatics. PET-MAD's energies favour large dipoles more than r²SCAN's do, so it probably exaggerates differences between layers. The slab's free faces can set its gap. The melt's height is fixed by an assumed volume for each oxide, which the added thickness mostly repeats.", "note": "This is one small glass. Its step scatters from glass to glass by 0.6 to 1.2 V, depending on the layer, so only the mean of many is a prediction. A state's shares are as the DFT code divides it among the atoms, and another division would give other shares.", "zero_of_the_shifts": "The blank only adds HfO₂ to HfO₂, which should shift nothing, yet its vacuum step lies 0.26 ± 0.05 V from that of the stack with no layer, for an unknown cause. So the zero of these shifts is unsure by about that much, and those from the blank were mostly more negative than the measured ones.", "threshold_shift_of_all_cells_V": {"mean": -0.354, "standard_error": 0.119, "cells": 121, "mean_from_the_stack_with_no_layer": -0.088}, "r2SCAN": {"vacuum_step_hafnia_less_silica_eV": -3.731, "slab_gap_eV": 0.293, "highest_filled_state_shares": {"O": 0.94, "Si": 0.06, "Hf": 0.0, "C": 0.0, "Al": 0.0}, "lowest_empty_state_shares": {"O": 0.42, "Si": 0.0, "Hf": 0.56, "C": 0.01, "Al": 0.01}, "threshold_shift_V": 2.029, "largest_force_left_eV_per_angstrom": 0.399, "dopants": {"Al": {"effective_coordination_number": 4.2, "oxygen_bond_angstrom": 1.812, "share_of_its_oxygens_on_Si": 0.0, "share_of_its_oxygens_on_Hf": 0.89}, "C": {"effective_coordination_number": 2.31, "oxygen_bond_angstrom": 1.201, "share_of_its_oxygens_on_Si": 0.07, "share_of_its_oxygens_on_Hf": 0.36}}, "Si_O_Si_bridges": 46, "oxygens_on_one_Si": 4, "O_O_bonds": 0}, "structure_from_the_learned_potentials": {"cell_angstrom": [10.5, 10.5, 30.0], "elements": "O O O O O Si Si Si Si O Si Si O O O O O O O O Si Si O O Si Si O O O O Si O O Si Si O O Si O O Si Si Si Si O Si O O O O O O Si Si O O O Si O O O O O Si O O O O O Si O O Hf O Hf Hf Hf Hf O O O O O O O O O O O Hf O O O O O O O O O O O O O O Hf Hf Hf O O O O O Hf Hf Hf O O O O O Hf Hf Hf Hf Hf Hf O Hf O Hf Hf O O O O O Hf Hf O O Hf O O O O O C O C O O O Al C O Al O O C O O C C O O O O", "tags": "01101001111001001110010101100011110000111111101110000111000000000011100122111121112121122122212112121221121221212121121212212222112211112122211211111111111111111111111", "positions_angstrom": [[1.5, 6.109, 8.684], [0.077, 1.697, 11.721], [9.33, 9.939, 12.332], [9.453, 1.032, 5.357], [10.251, 7.494, 13.031], [4.208, 8.184, 6.362], [9.647, 2.476, 6.152], [9.696, 6.068, 13.477], [0.035, 9.1, 13.035], [3.401, 9.399, 10.447], [7.218, 4.031, 9.592], [3.072, 6.487, 8.55], [7.533, 4.379, 8.053], [9.832, 4.984, 12.344], [8.498, 3.562, 5.738], [2.8, 2.696, 7.676], [2.038, 1.539, 9.879], [0.769, 3.868, 10.468], [2.326, 7.171, 11.718], [9.347, 2.106, 7.715], [7.524, 4.675, 6.467], [9.958, 4.784, 10.744], [7.769, 8.031, 7.795], [2.538, 2.726, 12.161], [6.704, 9.218, 7.825], [0.306, 7.12, 9.031], [8.026, 6.388, 13.843], [3.265, 4.152, 5.592], [8.193, 6.123, 6.082], [9.105, 8.671, 5.555], [1.352, 2.452, 11.036], [5.29, 2.447, 12.231], [9.158, 0.51, 9.864], [6.366, 1.689, 11.251], [9.963, 10.041, 5.868], [0.976, 9.902, 5.349], [5.645, 8.907, 6.64], [2.952, 1.328, 8.54], [5.685, 0.246, 11.035], [4.009, 3.733, 10.206], [4.658, 5.222, 10.592], [2.081, 8.566, 11.016], [9.24, 0.804, 11.454], [3.995, 3.357, 11.821], [9.879, 6.238, 10.032], [2.338, 2.895, 6.119], [7.835, 1.498, 11.936], [3.907, 6.496, 9.957], [6.235, 5.188, 10.195], [3.351, 7.867, 7.715], [0.69, 3.065, 5.987], [9.98, 10.101, 7.49], [4.397, 5.188, 6.23], [4.773, 10.056, 9.886], [5.795, 9.034, 9.165], [4.397, 4.92, 12.213], [5.934, 4.643, 6.027], [2.359, 10.478, 5.964], [3.961, 5.355, 7.798], [3.424, 9.337, 5.542], [2.252, 0.192, 7.596], [2.692, 1.472, 5.369], [4.458, 0.77, 8.804], [8.807, 7.499, 6.688], [10.143, 7.243, 7.552], [4.354, 6.725, 5.615], [0.957, 8.424, 9.759], [8.638, 3.971, 10.34], [6.587, 2.555, 9.884], [9.003, 0.622, 8.272], [7.481, 0.161, 7.842], [1.367, 9.486, 12.195], [3.958, 5.04, 24.222], [5.108, 3.289, 24.647], [8.001, 8.437, 20.612], [5.44, 10.386, 19.229], [9.33, 4.957, 16.618], [0.454, 0.016, 19.285], [10.358, 3.299, 24.651], [1.61, 10.397, 20.946], [1.146, 8.614, 19.016], [1.604, 3.296, 21.051], [2.666, 3.297, 24.598], [10.177, 5.443, 14.888], [5.429, 5.04, 22.833], [6.766, 3.031, 20.961], [6.912, 6.744, 21.062], [5.428, 8.542, 22.831], [10.355, 10.298, 24.646], [3.124, 1.697, 20.546], [7.913, 10.296, 24.597], [7.955, 8.546, 22.639], [5.43, 1.544, 22.828], [4.104, 3.653, 20.498], [2.664, 10.294, 24.594], [9.261, 6.898, 20.217], [9.328, 10.094, 20.396], [2.708, 1.549, 22.639], [8.32, 8.067, 15.254], [2.706, 8.548, 22.634], [1.68, 5.036, 19.02], [5.106, 10.292, 24.644], [5.103, 6.79, 24.646], [4.786, 1.774, 19.15], [2.971, 8.693, 20.362], [1.294, 10.299, 23.121], [0.387, 3.371, 19.495], [7.957, 5.045, 22.642], [10.354, 6.795, 24.647], [9.969, 0.006, 17.325], [7.912, 6.799, 24.597], [7.869, 0.865, 15.699], [6.547, 3.293, 23.122], [8.202, 1.507, 20.517], [1.297, 3.299, 23.123], [10.428, 6.917, 17.123], [3.981, 6.95, 20.322], [7.958, 1.548, 22.64], [6.821, 10.334, 20.928], [7.916, 3.296, 24.598], [2.987, 5.326, 20.607], [3.956, 8.542, 24.22], [9.207, 8.545, 24.225], [8.006, 5.064, 20.398], [6.543, 6.792, 23.122], [9.21, 5.045, 24.226], [2.662, 6.797, 24.59], [3.962, 1.542, 24.222], [1.468, 6.805, 20.958], [10.003, 8.75, 16.351], [6.545, 10.294, 23.121], [0.178, 8.548, 22.835], [4.15, 10.404, 20.861], [9.299, 3.425, 20.762], [6.599, 8.506, 19.083], [1.732, 1.705, 19.037], [9.21, 1.548, 24.226], [0.416, 6.685, 19.127], [0.18, 1.551, 22.835], [2.707, 5.042, 22.637], [1.292, 6.796, 23.118], [7.364, 1.167, 18.641], [6.703, 4.579, 19.02], [0.178, 5.046, 22.833], [9.647, 4.934, 18.687], [5.541, 3.31, 15.019], [6.606, 3.485, 14.6], [4.218, 4.06, 17.509], [7.088, 0.277, 15.046], [6.467, 9.514, 17.148], [3.865, 9.325, 18.684], [9.729, 1.736, 19.059], [8.773, 1.44, 17.5], [7.162, 8.826, 17.914], [8.378, 8.472, 17.825], [5.61, 3.324, 19.605], [3.462, 0.228, 15.982], [6.343, 10.249, 14.358], [3.394, 4.084, 16.687], [0.082, 9.46, 14.618], [1.96, 9.026, 16.444], [7.987, 6.864, 15.054], [2.726, 9.877, 16.217], [9.136, 3.026, 16.788], [7.697, 6.067, 16.032], [7.694, 3.633, 14.232], [2.553, 4.113, 15.896]]}, "structure_after_r2SCAN": {"cell_angstrom": [10.5, 10.5, 30.0], "elements": "O O O O O Si Si Si Si O Si Si O O O O O O O O Si Si O O Si Si O O O O Si O O Si Si O O Si O O Si Si Si Si O Si O O O O O O Si Si O O O Si O O O O O Si O O O O O Si O O Hf O Hf Hf Hf Hf O O O O O O O O O O O Hf O O O O O O O O O O O O O O Hf Hf Hf O O O O O Hf Hf Hf O O O O O Hf Hf Hf Hf Hf Hf O Hf O Hf Hf O O O O O Hf Hf O O Hf O O O O O C O C O O O Al C O Al O O C O O C C O O O O", "tags": "01101001111001001110010101100011110000111111101110000111000000000011100122111121112121122122212112121221121221212121121212212222112211112122211211111111111111111111111", "positions_angstrom": [[1.5, 6.109, 8.684], [0.049, 1.875, 11.692], [9.324, 10.179, 12.391], [9.453, 1.032, 5.357], [10.318, 7.859, 13.061], [4.208, 8.184, 6.362], [9.647, 2.476, 6.152], [9.833, 6.42, 13.465], [0.151, 9.435, 12.941], [3.458, 9.423, 10.466], [7.242, 4.128, 9.611], [3.072, 6.487, 8.55], [7.533, 4.379, 8.053], [9.826, 5.257, 12.407], [8.498, 3.562, 5.738], [2.8, 2.696, 7.676], [2.037, 1.635, 9.877], [0.775, 4.03, 10.53], [2.212, 7.284, 11.782], [9.347, 2.106, 7.715], [7.524, 4.675, 6.467], [9.966, 4.95, 10.796], [7.769, 8.031, 7.795], [2.527, 2.843, 12.153], [6.704, 9.218, 7.825], [0.347, 7.182, 9.014], [8.192, 6.784, 13.967], [3.265, 4.152, 5.592], [8.193, 6.123, 6.082], [9.105, 8.671, 5.555], [1.355, 2.579, 11.01], [5.25, 2.511, 12.227], [9.137, 0.581, 9.874], [6.348, 1.786, 11.239], [9.963, 10.041, 5.868], [0.976, 9.902, 5.349], [5.645, 8.907, 6.64], [2.952, 1.328, 8.54], [5.726, 0.323, 11.018], [4.021, 3.822, 10.192], [4.676, 5.311, 10.577], [2.098, 8.613, 11.008], [9.218, 0.985, 11.432], [3.984, 3.452, 11.796], [9.888, 6.378, 10.056], [2.338, 2.895, 6.119], [7.822, 1.671, 11.933], [3.924, 6.558, 9.935], [6.257, 5.285, 10.199], [3.351, 7.867, 7.715], [0.69, 3.065, 5.987], [9.98, 10.101, 7.49], [4.397, 5.188, 6.23], [4.805, 10.079, 9.896], [5.829, 9.057, 9.186], [4.429, 4.996, 12.203], [5.934, 4.643, 6.027], [2.359, 10.478, 5.964], [3.961, 5.355, 7.798], [3.424, 9.337, 5.542], [2.252, 0.192, 7.596], [2.692, 1.472, 5.369], [4.458, 0.77, 8.804], [8.807, 7.499, 6.688], [10.143, 7.243, 7.552], [4.354, 6.725, 5.615], [1.021, 8.495, 9.683], [8.648, 4.118, 10.403], [6.586, 2.663, 9.891], [9.003, 0.622, 8.272], [7.481, 0.161, 7.842], [1.389, 9.774, 11.999], [4.508, 5.852, 24.228], [5.658, 4.101, 24.653], [8.495, 9.246, 20.602], [5.914, 11.216, 19.233], [9.664, 5.613, 16.674], [0.978, 0.777, 19.229], [10.908, 4.111, 24.657], [2.122, 11.22, 20.942], [1.678, 9.372, 19.052], [2.129, 4.094, 21.055], [3.216, 4.109, 24.604], [10.403, 5.906, 14.91], [5.978, 5.853, 22.839], [7.296, 3.829, 20.964], [7.458, 7.536, 21.07], [5.977, 9.354, 22.836], [10.904, 11.11, 24.652], [3.627, 2.5, 20.546], [8.462, 11.108, 24.602], [8.504, 9.358, 22.645], [5.979, 2.356, 22.834], [4.628, 4.479, 20.527], [3.213, 11.106, 24.599], [9.76, 7.731, 20.155], [9.86, 10.864, 20.373], [3.257, 2.361, 22.644], [8.56, 8.602, 15.216], [3.255, 9.36, 22.64], [2.168, 5.834, 19.044], [5.655, 11.105, 24.649], [5.653, 7.603, 24.652], [5.29, 2.617, 19.155], [3.459, 9.499, 20.365], [1.843, 11.111, 23.126], [0.89, 4.138, 19.505], [8.506, 5.857, 22.647], [10.904, 7.607, 24.653], [10.437, 0.672, 17.331], [8.461, 7.611, 24.602], [8.479, 1.355, 15.676], [7.096, 4.105, 23.127], [8.726, 2.276, 20.51], [1.846, 4.111, 23.128], [10.788, 7.663, 17.124], [4.48, 7.761, 20.316], [8.508, 2.36, 22.646], [7.346, 11.14, 20.95], [8.465, 4.108, 24.604], [3.485, 6.14, 20.601], [4.506, 9.354, 24.225], [9.756, 9.358, 24.23], [8.552, 5.858, 20.385], [7.092, 7.605, 23.128], [9.759, 5.857, 24.231], [3.212, 7.61, 24.595], [4.511, 2.354, 24.228], [1.967, 7.588, 20.976], [10.265, 9.413, 16.26], [7.094, 11.106, 23.127], [0.727, 9.36, 22.84], [4.671, 11.217, 20.884], [9.831, 4.179, 20.792], [7.002, 9.31, 19.14], [2.245, 2.494, 19.04], [9.76, 2.36, 24.231], [0.912, 7.47, 19.079], [0.729, 2.364, 22.84], [3.257, 5.855, 22.642], [1.841, 7.609, 23.124], [7.86, 1.879, 18.66], [7.229, 5.373, 19.024], [0.727, 5.859, 22.838], [10.132, 5.676, 18.745], [5.005, 3.798, 14.912], [6.071, 3.879, 14.458], [4.494, 4.978, 17.504], [7.528, 1.036, 15.049], [6.75, 10.306, 17.208], [4.287, 10.201, 18.701], [10.239, 2.494, 19.043], [9.252, 2.1, 17.495], [7.483, 9.607, 17.93], [8.686, 9.254, 17.763], [6.125, 4.145, 19.64], [3.868, 0.528, 15.544], [6.624, 11.227, 14.428], [3.487, 4.782, 16.95], [0.356, 9.911, 14.512], [2.264, 9.571, 16.372], [8.23, 7.386, 15.11], [3.073, 10.303, 15.944], [9.46, 3.699, 16.82], [8.005, 6.666, 16.179], [7.164, 3.937, 14.073], [2.466, 4.594, 16.425]]}, "run_times": ["melt and quench of 2 cells with the learned potential PET-MAD, 64 runs (167 atoms): 2,160 to 5,905 s each on 4 vCPUs (AMD EPYC, Intel Xeon).", "r²SCAN relaxation, 125 runs (167 atoms): 148 to 845 s each on 16 vCPUs (AMD EPYC, Intel Xeon).", "HSE06 single point, 4 runs (167 atoms): 375 to 515 s each on 16 vCPUs (AMD EPYC)."]}